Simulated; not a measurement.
{"formula": "Cu(BF4)2", "space_group": "C2/m", "property": "band gap", "method": {"name": "HSE06, without phonons or spin–orbit coupling", "program": "dft", "known_error": "In our tests on 44 magnetic insulators of 3d metals, HSE06 missed the measured gap, mostly an edge of absorption, by 0.7 eV on average, and was usually too wide."}, "notes": ["Excitations within a partly filled d shell can absorb light far below this gap.", "Coordinates of k are in the reciprocal axes of the conventional cell.", "The remaining notes are on the crystal's structure and ground state.", "r²SCAN+rVV10 can choose the wrong magnetic order, or give one to a crystal that really has none."], "caution": "The crystal's structure or ground state is in some doubt; see the notes after the results.", "structure": {"cell": {"a": 9.03, "b": 5.743, "c": 4.866, "beta": 96.7}, "sites": [["Cu", "2a", 0, 0, 0], ["B", "4i", 0.2006, 0, 0.6739], ["F", "4i", 0.1612, 0, 0.3915], ["F", "4i", 0.3481, 0, 0.7485], ["F", "8j", 0.1262, 0.1934, 0.7966]], "relaxed_in": "r²SCAN+rVV10", "starting_structure": "a calculated one from the Alexandria database"}, "values": {"band_gap_eV": 4.94, "gap_type": "direct", "valence_top_at": "zone-boundary point k = (0.5, 0.5, 0)", "conduction_bottom_at": "zone-boundary point k = (0.5, 0.5, 0)", "least_direct_gap_eV": 4.94, "sizes_of_the_largest_moments_within_atomic_spheres_μB": {"Cu": 0.83}}, "ground_state": {"method": "r²SCAN+rVV10", "program": "dft", "energy_above_hull_meV_per_atom": 42, "band_gap_eV": 1.43, "magnetic_order": "ferromagnetic", "kind_of_order_is_decided_in_this_method": false}, "notes_on_the_results": {"notes": ["Both edges belong to the minority spin.", "The remaining notes are on the crystal's structure and ground state.", "The crystal's relaxation moved far from the starting structure.", "The magnetic order is undecided, since the lowest states are too close to rank with confidence."]}, "run_times": {"this_property": ["HSE06 single point with band energies (11 atoms, 60 k-points, bands at 3 k-points, spin-polarised): 26 s on 16 vCPUs (AMD EPYC)."]}}